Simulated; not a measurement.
{"material": "amorphous Ge₁₈Sb₆Se₇₆", "nominal_atomic_percent": {"Ge": 18.0, "Sb": 6.0, "Se": 76.0}, "how_its_cells_were_made": "A learned potential (a NEP) cooled 6 melts of about 100 atoms (starting temperature 1200 K) at 0.7 K/ps, under 0.3 GPa, and another, PET-MAD, annealed them. VASP, in r²SCAN+rVV10 without spin, then relaxed each glass's atoms and volume at 0 K. The melts were cooled under a load, which was chosen to bring six trial glasses near their measured densities. So fast a quench leaves more disorder than a real glass has, and the composition may really crystallise or unmix.", "cell": "Number 6 of 6. One cell's values scatter about the glass's.", "atoms_in_the_cell": {"Ge": 18, "Sb": 6, "Se": 76}, "structure": {"method": "A learned potential's quench, last relaxed in r²SCAN+rVV10 by our DFT code.", "cubic_cell_side_angstrom": 14.596, "positions_angstrom": {"Ge": [[3.16, 9.0, 10.65], [0.6, 6.69, 12.23], [13.29, 14.21, 13.82], [1.58, 2.41, 8.03], [14.23, 12.61, 2.34], [12.46, 6.05, 10.07], [5.43, 14.22, 7.09], [3.67, 8.9, 6.64], [14.12, 5.58, 2.51], [11.74, 6.11, 6.35], [3.82, 7.37, 13.53], [7.83, 1.99, 8.77], [12.14, 6.56, 14.52], [10.18, 7.39, 11.58], [8.52, 13.12, 8.8], [6.49, 4.23, 11.28], [0.36, 0.64, 10.79], [10.11, 8.43, 5.12]], "Sb": [[7.34, 9.61, 3.83], [12.86, 11.53, 5.6], [5.61, 10.98, 0.74], [5.88, 1.11, 13.38], [5.5, 3.02, 6.58], [6.16, 12.07, 11.58]], "Se": [[9.02, 2.43, 0.18], [12.18, 6.89, 2.26], [6.17, 0.84, 5.23], [11.84, 13.57, 6.78], [3.57, 3.34, 1.15], [9.51, 6.76, 6.74], [5.05, 7.03, 0.93], [8.94, 2.17, 3.85], [13.71, 11.91, 13.27], [9.66, 0.22, 14.37], [11.71, 14.42, 4.52], [3.78, 3.66, 3.44], [6.62, 12.25, 7.6], [8.97, 10.42, 5.71], [2.39, 5.53, 13.26], [3.32, 5.47, 9.54], [7.19, 11.88, 2.63], [11.87, 4.21, 4.9], [4.56, 10.71, 5.28], [14.19, 4.53, 4.68], [6.05, 6.85, 4.45], [4.66, 3.1, 12.33], [13.34, 5.52, 7.97], [7.48, 11.88, 13.8], [1.01, 8.11, 10.34], [0.73, 12.9, 10.42], [12.16, 8.34, 10.63], [2.24, 4.7, 7.62], [11.28, 0.26, 12.67], [10.09, 7.53, 13.95], [3.49, 10.34, 3.23], [11.92, 11.19, 0.04], [5.63, 4.96, 9.11], [9.33, 8.17, 2.9], [1.54, 8.09, 6.01], [1.64, 12.44, 0.99], [13.3, 12.07, 9.49], [8.3, 8.7, 10.99], [7.97, 3.76, 7.22], [4.4, 13.83, 12.36], [3.26, 12.66, 2.64], [12.47, 8.17, 5.36], [2.62, 1.29, 6.15], [0.46, 1.03, 13.12], [12.19, 4.18, 14.3], [3.08, 10.79, 12.27], [14.03, 1.47, 7.62], [9.52, 14.48, 3.76], [5.47, 7.28, 6.69], [6.73, 8.6, 0.48], [1.51, 6.95, 2.39], [3.7, 10.19, 8.64], [10.21, 3.14, 2.09], [2.31, 1.85, 10.18], [5.49, 1.31, 8.83], [7.36, 5.93, 12.51], [14.08, 7.84, 13.98], [2.45, 9.3, 13.96], [14.29, 3.98, 0.71], [9.34, 0.49, 7.79], [0.35, 12.74, 4.58], [14.16, 4.84, 11.25], [12.98, 10.6, 2.05], [3.09, 13.74, 6.97], [14.02, 10.64, 7.79], [10.11, 11.33, 8.91], [4.06, 1.09, 0.72], [13.07, 14.55, 1.57], [4.98, 7.65, 11.48], [9.53, 10.69, 11.11], [2.35, 6.42, 4.5], [10.35, 5.2, 10.69], [8.25, 2.61, 10.99], [7.93, 13.86, 10.93], [13.05, 1.6, 9.74], [5.99, 4.47, 4.0]]}}, "density": {"method": "The volume that VASP's r²SCAN+rVV10 gave after the learned potential's quench.", "known_error": "It was about 4% under the measured density in 32 chalcogenide glasses and films.", "g_per_cm3": 4.29}, "thermal_conductivity": {"method": "Calculated by the harmonic theory of Allen and Feldman, in r²SCAN+rVV10 without spin, by our plane-wave PAW DFT code. That relaxed the cell's atoms again at its volume, to 0.003 eV/Å, and found its force constants by perturbation theory, at 300 eV and Γ. They were interpolated to 4×4×4 wavevectors, with the long-ranged forces of the Born charges. A mode's diffusivity sums its couplings to the others by the heat flux, and we gave that sum's delta function a Gaussian's standard deviation of 0.37 meV, which is four spacings of the lower half of the modes. The modes have Bose–Einstein statistics, and the structure is frozen at every temperature. Anharmonicity, the long free paths of sound waves, any electrons' heat and a film's interfaces are left out.", "known_error": "It usually reads low, and it failed its check on changes. For about 35 chalcogenide glasses and films at room temperature, it gave a median of about 0.75 of the measured value, and 0.6 to 1.15 for eight in ten. Most bulk selenides read about 0.7, as did Ge₂Sb₂Te₅, the best-measured film, while one laboratory's films and two Te-rich glasses mostly read high. It followed the changes among bulk Ge–Ga–Se glasses, but among like tellurides it did worse than assuming none. Other temperatures are unchecked, and many such glasses soften or crystallise below 600 K.", "at_300_k_w_per_m_k": 0.127, "along_x_y_and_z_at_300_k_w_per_m_k": [0.127, 0.108, 0.147], "by_temperature_w_per_m_k": {"100 K": 0.116, "150 K": 0.122, "200 K": 0.125, "250 K": 0.127, "300 K": 0.127, "400 K": 0.128, "500 K": 0.129, "600 K": 0.129}}, "dielectric_response": {"method": "Perturbation theory in r²SCAN+rVV10 by our DFT code, on one shifted k-point, with the ions' part from the harmonic modes at Γ. One soft mode can dominate that part in a cell.", "known_error": "These weren't checked against measurements, and defect levels in a quenched cell's gap can inflate them. In 99 chalcogenide cells the electronic constant was a median 6% above that of a method in VASP, and the static one 9%. In this cell, the program warned that the k-points may be too few for this response.", "electronic_dielectric_constant": 6.9, "static_dielectric_constant": 10.2, "mean_born_charges_e": {"Ge": 2.4, "Sb": 2.6, "Se": -0.77}}, "run_times": ["r²SCAN+rVV10 relaxation, perturbation theory with a field and Allen–Feldman sums in our DFT code (100 atoms): 1,380 s on 16 vCPUs (AMD EPYC)."]}